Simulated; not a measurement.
{"formula": "Fe3Si2O8", "space_group": "P2_1/c", "property": "relaxed structure and formation energy", "method": {"name": "r²SCAN+U (U = 2.5 eV on Fe)", "program": "dft", "known_error": "On oxides and halides with a U in our tests, it missed measured formation enthalpies by 0.03 eV per atom and volumes by 1% on average. Its competing phases and elements may have used any of our builds. Put on one zero, their energies agreed within 0.13 meV per atom in nine of ten, but about one magnetic run in fifty ended in another state."}, "notes": ["A learned potential took the relaxation's first steps, and DFT finished it. No distortion of lower symmetry was looked for, except any that an order of spins or orbitals brings, so the crystal may be unstable against one.", "The hull is built from a list of measured and predicted phases of these elements, in the same method. Most of those were relaxed by a learned potential and then loosely by DFT, which in a few left the potential's cell as it was.", "The energies of the metals with a U, and of O₂, F₂ and Cl₂, each have a shift that is fitted to measured formation enthalpies.", "A label such as Fe1 counts that element's sites, in the structure's order.", "The formation energy is relative to Fe's fitted energy, diamond Si and O₂'s fitted energy.", "Our list of phases has no other structure of this formula, so none was compared.", "In our tests on oxides, the gap in r²SCAN with a U missed measured ones by 0.5 eV on average, and was about as often too wide as too narrow.", "r²SCAN+U can choose the wrong magnetic order, or give one to a crystal that really has none."], "caution": "Some of these results are doubtful; see the notes after them.", "values": {"formation_energy_eV_per_atom": -2.284, "energy_above_hull_meV_per_atom": 44, "band_gap_eV": 1.36, "gap_is_direct": false, "least_direct_gap_eV": 1.4, "density_g_per_cm3": 4.08, "volume_Å3_per_atom": 11.01, "magnetic_order": "antiferromagnetic", "kind_of_order_is_decided_in_this_method": true, "net_moment_μB_per_formula_unit": 0.0, "dimensions_of_bonding": 3, "is_polar": false, "nearest_neighbours_Å": {"Si–O": 1.61, "Fe–O": 1.95}, "neighbours": {"Fe1": "6 O (2 at 2.07, 2 at 2.18 and 2 at 2.21 Å) [FeO₆ octahedron, angles 72 to 108°]", "Fe2": "6 O at 1.95 to 2.19 Å [FeO₆ octahedron, uneven bonds, angles 71 to 112°]", "Si": "4 O at 1.61 to 1.67 Å [SiO₄ tetrahedron, angles 97 to 114°]", "O1": "1 Si at 1.67 Å and 3 Fe (1 at 2.06, 1 at 2.19 and 1 at 2.21 Å)", "O2, O3 and O4": "1 Si at 1.61 to 1.64 Å and 2 Fe at 1.95 to 2.18 Å"}, "shortest_distances_of_other_pairs_Å": {"Fe–Si": 2.78, "Fe–Fe": 3.2, "Si–Si": 3.53}, "lowest_mixture_of_other_formulas": [{"formula": "Fe3O4", "space_group": "Imma", "share_of_atoms": 0.538, "formation_energy_eV_per_atom": -1.65, "structure_is_from": "the Materials Project"}, {"formula": "SiO2", "space_group": "P3_221", "share_of_atoms": 0.462, "formation_energy_eV_per_atom": -3.12, "structure_is_from": "the Materials Project"}], "energy_above_that_mixture_meV_per_atom": 44}, "measured": ["Measured: density 3.967 g/cm³ (laihunite, directly measured, natural mineral).", "Measured: density 4.09 g/cm³ (laihunite).", "Measured: density 4.11 g/cm³ (laihunite, calculated from X-ray cell)."], "structure": {"cell": {"a": 5.808, "b": 4.834, "c": 10.199, "beta": 91.19}, "sites": [["Fe", "2a", 0, 0, 0], ["Fe", "4e", 0.2599, 0.0015, 0.7267], ["Si", "4e", 0.249, 0.5561, 0.9035], ["O", "4e", 0.0296, 0.7216, 0.8296], ["O", "4e", 0.2357, 0.2241, 0.8938], ["O", "4e", 0.2408, 0.6695, 0.0531], ["O", "4e", 0.4556, 0.695, 0.8183]], "relaxed_in": "r²SCAN+U (U = 2.5 eV on Fe)", "before_relaxation": {"source": "a calculated one from the Materials Project", "space_group": "P2_1/c", "cell": {"a": 5.885, "b": 4.891, "c": 10.322, "beta": 91.09}, "sites": [["Fe", "2a", 0, 0, 0], ["Fe", "4e", 0.2598, 0.0048, 0.7274], ["Si", "4e", 0.2492, 0.5574, 0.9041], ["O", "4e", 0.0314, 0.7245, 0.8304], ["O", "4e", 0.2351, 0.2258, 0.8922], ["O", "4e", 0.2402, 0.6669, 0.0539], ["O", "4e", 0.4556, 0.6968, 0.8198]]}}, "notes_on_the_results": {"notes": ["Through its 6 O, Fe1 shares edges with 2 Fe and 2 Si, and corners with 4 Fe (Fe–O–Fe 117 to 124°) and 2 Si. Through its 6 O, Fe2 shares edges with 1 Fe and 1 Si, and corners with 6 Fe (Fe–O–Fe 117 to 134°) and 4 Si. Through its 4 O, Si shares edges with 2 Fe, and corners with 5 Fe.", "Occupations of the d shells' natural orbitals, out of 1 for each spin, with U = 2.5 eV on Fe: Fe1, majority 1.00 × 2, 0.99 × 3 and minority 0.98, 0.12, 0.08, 0.03 × 2; Fe2, majority 1.00 × 3, 0.99 × 2 and minority 0.24, 0.22, 0.10, 0.09, 0.07.", "The electrons with a U may settle in several states, and this is the lowest that a search found in this cell.", "The band gap is indirect, from the zone-boundary point k = (0.5, 0.5, −0.5) to the zone-boundary point k = (0, 0.5, 0). The least direct gap lies at the zone-boundary point k = (0, 0.5, 0). Here k is in the reciprocal axes of the conventional cell."]}, "run_times": {"relaxation_and_ground_state": ["The learned potential PET-OMat, first guess at the structure, which DFT may not use (26 atoms): 10 s on 4 vCPUs (Intel Xeon).", "r²SCAN+U single point, 25 runs (spin-polarised): from 8 s (26 atoms, 36 k-points, light settings) to 37 s (26 atoms, 128 k-points) on 16 vCPUs (AMD EPYC), summing to 6.3 min.", "r²SCAN+U single point, 4 runs (26 atoms, light settings): from 14 s (36 k-points) to 29 s (32 k-points, spin-polarised) on 4 vCPUs (AMD EPYC), summing to 75 s.", "r²SCAN+U search for the lowest filling of the orbitals, 2 runs (26 atoms, 8 k-points, spin-polarised, light settings): 22 s to 2.3 min each on 4 vCPUs (AMD EPYC).", "r²SCAN+U relaxation, 3 runs (26 atoms, 36 k-points, spin-polarised): from 17 s to 26 s (both of those: 5 steps) on 16 vCPUs (AMD EPYC), summing to 68 s.", "r²SCAN+U single point with band energies, 2 runs (26 atoms, 128 k-points, spin-polarised): 36 s (bands at 29 k-points) and 58 s (bands at 139 k-points) on 16 vCPUs (AMD EPYC).", "Together these used 2.7 vCPU-hours."]}}